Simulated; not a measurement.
{"formula": "Fe3Ni3Ga2", "space_group": "Pmmm", "property": "altermagnetism and spin splitting", "method": {"name": "r²SCAN", "program": "dft", "known_error": "Its classing of a given order agreed with a second analysis for all 137 antiferromagnets in our tests, so it is as sure as the calculated order and structure."}, "notes": ["In the calculated order, spins are parallel out to 3.45 Å, and opposed in all of the Fe2–Fe2 pairs at 3.51 Å and in none of the Fe1–Fe1 pairs at 3.63 Å. An element's sites are numbered as they come in the structure. The real crystal's pattern can be another.", "The remaining notes are on the crystal's structure and ground state.", "r²SCAN puts the magnetic metals Cr, Fe and Co too low in energy beside many of their compounds, so one that has been made can seem unstable, most of all where that element is among its competing phases.", "r²SCAN can give a metal moments that are too large, or that the real one lacks, and can choose the wrong order."], "structure": {"cell": {"a": 3.631, "b": 3.725, "c": 6.963}, "sites": [["Fe", "1a", 0, 0, 0], ["Fe", "2s", 0.5, 0, 0.2477], ["Ni", "1c", 0, 0, 0.5], ["Ni", "1f", 0.5, 0.5, 0], ["Ni", "1h", 0.5, 0.5, 0.5], ["Ga", "2r", 0, 0.5, 0.2587]], "relaxed_in": "r²SCAN", "starting_structure": "a calculated one from the Alexandria database"}, "values": {"is_altermagnet": false, "largest_spin_moment_within_a_sphere_μB": 2.92}, "ground_state": {"method": "r²SCAN", "program": "dft", "energy_above_hull_meV_per_atom": 50, "magnetic_order": "antiferromagnetic"}, "notes_on_the_results": {"notes": ["It isn't an altermagnet, since a translation takes one spin's atoms to the other's, which makes the two spins' bands the same at every k-point. None of the orders that were searched is one."]}}